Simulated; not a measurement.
{"material": "perovskite SrZrO₃ with 1 Al for Zr and 1 Nb for Zr in 8 formula units, in the lowest arrangement found, stress-free", "wanted": "its permittivity, soft modes and gap, as a capacitor's dielectric", "series": ["perovskite SrMO₃ with 1 Al for M and 1 Nb for M in 8 formula units, in the lowest arrangement found, stress-free: M changes", "perovskite AZrO₃ with 1 Al for Zr and 1 Nb for Zr in 8 formula units, in the lowest arrangement found, stress-free: A changes", "perovskite SrZrO₃ with 1 M for Zr and 1 Nb for Zr in 8 formula units, in the lowest arrangement found, stress-free: M changes", "perovskite SrZrO₃ with 1 Al for Zr and 1 M for Zr in 8 formula units, in the lowest arrangement found, stress-free: M changes", "perovskite SrZrO₃ with 1 Al for Zr in 8 formula units, made neutral, in the lowest arrangement found, stress-free: what makes it neutral changes"], "method": "Plane-wave PAW DFT in VASP 6.6.1 (a patched build, r10 and r13), at 0 K and without spin, in a neutral periodic cell, Sr₈Zr₆AlNbO₂₄. It has a cutoff of 600 eV, mostly the GW potentials, a correction for Pulay stress, and 8 k-points, moved a quarter of a step off Γ. The learned potential PET-MAD relaxed all 3 distinct arrangements of the added and missing atoms. It then searched for distortions from 40 shaken starts, and PBEsol relaxed its lowest 3 minima and went on from the lowest. As the cell repeats, its added Nb and Al atoms form endless rows of sites under 4 Å apart. Each functional relaxed the atoms and the lattice itself, and went on downhill wherever a vibration at Γ was unstable, alone or with a strain, whose stiffness was taken from the learned potential. So only distortions with this cell's period were tried. Force constants are by central differences: along all 117 directions in PBEsol, and along the soft and polar ones (19 in r²SCAN+rVV10 and 19 in the LDA) in the others, with PBEsol's between the rest. Optical permittivities and Born charges are by perturbation theory, which VASP doesn't have for meta-GGAs. So each permittivity that is labelled r²SCAN+rVV10 has that functional's structure and forces, but PBEsol's optical part and Born charges on that structure. For fields of 1 MV/cm, the atoms are relaxed at fixed strain under the field's forces on their zero-field Born charges, with the symmetry that the field leaves. Gaps are on a finer mesh through Γ. A hybrid's is for the r²SCAN+rVV10 structure, as PBEsol's gap there plus the hybrid's change from it on a coarse mesh. The dielectric-dependent hybrid is PBE0 with its share of exact exchange set to 1 over PBEsol's mean optical permittivity there. In the LDA the force constants and the relaxations in a field have a real-space grid twice as fine as the structure's, since the force on Zr is sensitive to it.", "definitions": "Permittivities are relative and at fixed strain, for one domain with classical ions at 0 K, and have no part from moving walls, hopping defects or carriers. a, b and c are the conventional axes of the ideal perovskite structure, as this cell deforms them. Where it shears them, values along a, b and c are along the three perpendicular directions that lie nearest to them. A mean is a third of the trace. A numerical range is for every force constant being 0.1 eV/Å² stiffer or softer, and a permittivity is given as over a value where a direction that carries a dipole is too flat to resolve. The permittivity between two fields is the change in electric displacement over the change in field, each applied to the relaxed cell. An axis's soft mode is the lowest transverse vibration that gives at least a tenth of the ions' permittivity along it, or else the one that gives most. Where several give about a tenth, a slight change in the forces can change which that is. A negative frequency is an imaginary one. A polar distortion is one that allows a polarisation which the ions on their ideal sites wouldn't, and may be only a dopant's off-centring. Shifts are from the nearest ideal sites, less the anions' mean shift. Their polarisation has no part from the electrons, and includes that of the atoms that move around a dopant or vacancy, which isn't ferroelectricity. Space groups hold within 0.012 Å, and coordinations are Hoppe's effective ones. A cell's framework is the bonds of the cations on Zr's sites, up to 1.3 times each one's mean length. The cell counts as its phase while it keeps most of the ideal framework's bonds, gains few others, and keeps roughly its shape, so it may be tilted, distorted, or rebuilt around a dopant.", "known_errors": ["Against measurements, where the first method is judged by marks that were set beforehand. In these checks alone, a cell with any polar distortion counts as having a 1/ε of 0, since none of the measured crystals is ferroelectric.", "1/ε of zirconates, hafnates, scandates and like perovskites at room temperature, in r²SCAN+rVV10, PBEsol and the LDA: 22 values are off by a mean 10%, 13% and 11%, or with signs −2.5%, −8% and −2.3% (mark 20%). That passes.", "1/ε between undoped oxides or their axes, in r²SCAN+rVV10, PBEsol and the LDA: 20 changes are off by 23%, 24% and 26% of their mean size (mark 50%); the sign is right in 20, 20 and 20 of 20 (mark 80%). That passes. Scored again afterwards, with each polar cell's own permittivity: 20 changes are off by 24%, 26% and 26% of their mean size; the sign is right in 20, 19 and 20 of 20.", "1/ε with doping or alloying, in rutile, perovskites and MgO, where Al in rutile has only a sign, in r²SCAN+rVV10, PBEsol and the LDA: 7 changes are off by 132%, 122% and 136% of their mean size (mark 50%); the sign is right in 8, 5 and 7 of 10 (mark 80%). That misses. Scored again afterwards, with each polar cell's own permittivity: 7 changes are off by 62%, 72% and 63% of their mean size; the sign is right in 8, 6 and 7 of 10.", "The permittivity in a field has no check against measurements for such oxides.", "Undoped oxides' soft modes at room temperature, in r²SCAN+rVV10, PBEsol and the LDA: 11 values are off by a mean 17%, 27% and 15%, or with signs −14%, −27% and −9% (mark 15%). That misses.", "Undoped oxides' lattice constants at room temperature, in r²SCAN+rVV10, PBEsol and the LDA: 12 values are off by a mean 0.2%, 0.3% and 1.2%, or with signs −0.2%, −0.3% and −1.2% (mark 0.5%). That passes.", "Undoped oxides' optical permittivity, which for the first method is PBEsol's on its structure, in r²SCAN+rVV10, PBEsol and the LDA: 7 values are off by a mean 15%, 16% and 15%, or with signs 15%, 16% and 15% (mark 10%). That misses.", "Undoped oxides' gaps, mostly optical ones, in HSE06, the dielectric-dependent hybrid, r²SCAN+rVV10, PBEsol and the LDA: 18 values are off by a mean 8%, 6%, 29%, 42% and 40%, or with signs −2.6%, 3.0%, −29%, −42% and −40% (mark 10%); 11 changes are off by 38%, 20%, 38%, 48% and 43% of their mean size (mark 50%); the sign is right in 10, 11, 10, 9 and 10 of 11 (mark 80%). That passes.", "A ferroelectric cell's permittivity is that of one frozen domain. So a dopant or strain that makes it more polar can lower it here, and yet raise it at room temperature, by bringing the Curie point nearer. No such permittivity has a check against measurements.", "A finer k-mesh moved a soft mode's force constant by up to 0.1 eV/Å² in rutile, anatase and SrTiO₃, which is about 3% of a permittivity of 100, and 30% of one of 1,000. Equivalent axes can differ by as much. Four cases were repeated whole on finer meshes, which moved their gaps by under 1%.", "In the first 63 repeats in Quantum ESPRESSO, with other potentials, PBEsol's 1/ε differed by a median 3%. Soft crystals differed more: KTaO₃'s permittivity was about 330 here and 2,500 there, and BaO's 109 and 75.", "A doped cell is one arrangement, and not an average over them. So the arrangement, and the cell's shape, can decide the sign of a change, and of a trend with the share.", "The learned potential slightly favours polar forms. Of the first 135 cells that were searched again from another seed, two ended lower, by 1 and 4 meV per formula unit. "], "static_permittivity_along_a_b_c": {"r²SCAN+rVV10": [47.7, 51.5, 43.0], "PBEsol": [57.8, 57.1, 50.8], "LDA": [52.9, 50.3, 45.8]}, "mean_static_permittivity": {"r²SCAN+rVV10": 47.4, "PBEsol": 55.2, "LDA": 49.6}, "principal_static_permittivities": {"r²SCAN+rVV10": [34.1, 37.1, 71.0], "PBEsol": [37.2, 38.7, 89.7], "LDA": [33.6, 34.1, 81.3]}, "optical_permittivity_along_a_b_c": {"PBEsol on the r²SCAN+rVV10 structure": [4.71, 4.71, 4.71], "PBEsol": [4.71, 4.71, 4.71], "LDA": [4.71, 4.7, 4.7]}, "along a (the most polarisable axis in PBEsol)": {"static_permittivity's_numerical_range": {"r²SCAN+rVV10": [44.5, 52.0], "PBEsol": [52.4, 65.9], "LDA": [47.8, 60.7]}, "permittivity_between_fields_of_±1_MV_per_cm": {"r²SCAN+rVV10": 47.3, "PBEsol": 57.0, "LDA": 52.6}, "polarisation_gained_in_each_field_uC_per_cm2": {"r²SCAN+rVV10": [4.1, 4.1], "PBEsol": [4.96, 4.96], "LDA": [4.57, 4.57]}, "energy_stored_in_each_field_J_per_cm3": {"r²SCAN+rVV10": [2.04, 2.04], "PBEsol": [2.47, 2.47], "LDA": [2.28, 2.28]}}, "soft_mode_along_a_b_c_per_cm": {"r²SCAN+rVV10": [66, 66, 66], "PBEsol": [58, 58, 58], "LDA": [57, 57, 57]}, "its_share_of_the_ions'_permittivity": {"r²SCAN+rVV10": [0.38, 0.24, 0.2], "PBEsol": [0.45, 0.31, 0.26], "LDA": [0.46, 0.27, 0.23]}, "the_cell's_lowest_and_highest_optical_vibration_per_cm": {"PBEsol": [32, 806]}, "gap_eV": {"r²SCAN+rVV10": 3.29, "PBEsol": 2.89, "LDA": 2.94, "HSE06": 4.34, "dielectric-dependent hybrid": 4.76}, "dielectric-dependent_hybrid's_share_of_exact_exchange": 0.212, "space_group": {"r²SCAN+rVV10": "P-1", "PBEsol": "P-1", "LDA": "P-1"}, "a_b_c_A": {"r²SCAN+rVV10": [4.047, 4.055, 4.046], "PBEsol": [4.039, 4.047, 4.037], "LDA": [4.005, 4.011, 4.003]}, "angles_deg": {"r²SCAN+rVV10": [89.9, 90.1, 89.9], "PBEsol": [89.9, 90.0, 90.0], "LDA": [89.9, 90.1, 89.9]}, "volume_per_formula_unit_A3": {"r²SCAN+rVV10": 66.4, "PBEsol": 65.99, "LDA": 64.3}, "mean_polar_shift_of_Zr_along_a_b_c_A": {"r²SCAN+rVV10": [0.0, 0.0, 0.0], "PBEsol": [0.0, 0.0, 0.0], "LDA": [0.0, 0.0, 0.0]}, "mean_angle_at_the_anions_that_join_octahedra_deg": {"r²SCAN+rVV10": 160.8, "PBEsol": 160.3, "LDA": 159.5}, "what_explains_them_in_r²SCAN+rVV10": {"by_element": {"Sr": {"mean_bond_A": 2.705, "shortest_bond_A": 2.485, "coordination": 8.8, "largest_shift_A": 0.18, "mean_PBEsol_born_charge_along_a_b_c_e": [2.54, 2.52, 2.54]}, "Zr": {"mean_bond_A": 2.086, "shortest_bond_A": 2.06, "coordination": 6.0, "largest_shift_A": 0.0, "mean_PBEsol_born_charge_along_a_b_c_e": [5.89, 5.98, 5.88]}, "Nb": {"mean_bond_A": 1.993, "shortest_bond_A": 1.99, "coordination": 6.0, "largest_shift_A": 0.0, "mean_PBEsol_born_charge_along_a_b_c_e": [7.28, 6.22, 7.36]}, "Al": {"mean_bond_A": 1.962, "shortest_bond_A": 1.931, "coordination": 5.8, "largest_shift_A": 0.0, "mean_PBEsol_born_charge_along_a_b_c_e": [3.66, 4.11, 3.66]}, "O": {"largest_shift_A": 0.54, "mean_PBEsol_born_charge_along_a_b_c_e": [-2.77, -2.76, -2.78]}}, "framework's_bonds": {"ideal": 48, "lost": 0, "new": 0}, "valence_edge": {"over_the_mean_potential_at_the_oxygen_cores_eV": 121.91, "elements'_shares": {"O": 0.96}}, "conduction_edge": {"over_the_mean_potential_at_the_oxygen_cores_eV": 125.2, "elements'_shares": {"Nb": 0.57, "Zr": 0.27, "O": 0.13}}}, "changes": {"from": "perovskite SrZrO₃, stress-free", "1000 over the mean static permittivity": {"r²SCAN+rVV10": -8.0, "PBEsol": -8.7, "LDA": -10.4, "methods_agree_on_the_sign": "yes"}, "the permittivity between fields of ±1 MV/cm along the most polarisable axis": {"r²SCAN+rVV10": 11.4, "PBEsol": 17.6, "LDA": 17.5, "methods_agree_on_the_sign": "yes"}, "the gap, in eV": {"r²SCAN+rVV10": -1.01, "PBEsol": -0.87, "LDA": -0.86, "HSE06": -1.01, "dielectric-dependent hybrid": -1.01, "methods_agree_on_the_sign": "yes"}}, "r²SCAN+rVV10_structure": {"cell_A": [[8.094, 0.006, -0.005], [0.006, 8.111, 0.007], [-0.005, 0.007, 8.091]], "fractional_positions": {"Sr": "0.0080 0.9866 0.9868; 0.9989 0.9991 0.4993; 0.0149 0.5103 0.9872; 0.0107 0.5165 0.5075; 0.4893 0.9835 0.9925; 0.4851 0.9897 0.5128; 0.5011 0.5009 0.0007; 0.4920 0.5134 0.5132", "Zr": "0.2500 0.2500 0.2500; 0.2500 0.7500 0.2500; 0.7500 0.2500 0.2500; 0.7500 0.2500 0.7500; 0.7500 0.7500 0.2500; 0.7500 0.7500 0.7500", "Nb": "0.2500 0.2500 0.7500", "Al": "0.2500 0.7500 0.7500", "O": "0.2915 0.2579 0.9923; 0.0019 0.1973 0.2134; 0.3027 0.0007 0.2469; 0.2085 0.2421 0.5077; 0.0080 0.2526 0.7942; 0.2471 0.0037 0.7562; 0.2436 0.7464 0.9885; 0.0005 0.7997 0.2585; 0.1973 0.4993 0.2531; 0.2564 0.7536 0.5115; 0.0115 0.7448 0.7456; 0.2529 0.4963 0.7438; 0.7033 0.2066 0.9982; 0.4981 0.3027 0.2866; 0.7078 0.9998 0.3019; 0.7967 0.2934 0.5018; 0.4920 0.2474 0.7058; 0.7569 0.0008 0.7003; 0.7532 0.8032 0.9994; 0.4995 0.7003 0.2415; 0.7922 0.5002 0.1981; 0.7468 0.6968 0.5006; 0.4885 0.7552 0.7544; 0.7431 0.4992 0.7997"}}, "run_times": ["a search with the learned potential PET-MAD (40 atoms): 334 s on 16 vCPUs (AMD EPYC).", "PBEsol relaxation in VASP, 4 runs (40 atoms): 313 to 813 s each on 32 vCPUs (AMD EPYC, Intel Xeon).", "PBEsol forces on displaced atoms in VASP, 8 runs (40 atoms): 1,189 to 2,141 s each on 32 vCPUs (AMD EPYC).", "r²SCAN+rVV10 relaxation in VASP (40 atoms): 1,785 s on 32 vCPUs (AMD EPYC).", "PBEsol permittivity and Born charges by perturbation theory in VASP, 2 runs (40 atoms): 1,532 to 2,214 s each on 32 vCPUs (AMD EPYC, Intel Xeon).", "r²SCAN+rVV10 forces on displaced atoms in VASP, 5 runs (40 atoms): 923 to 1,783 s each on 32 vCPUs (AMD EPYC, Intel Xeon).", "LDA relaxation in VASP (40 atoms): 458 s on 32 vCPUs (Intel Xeon).", "LDA forces on displaced atoms in VASP, 4 runs (40 atoms): 820 to 2,042 s each on 32 vCPUs (AMD EPYC, Intel Xeon).", "r²SCAN+rVV10 relaxation under constant forces in VASP (40 atoms): 1,511 s on 32 vCPUs (AMD EPYC).", "r²SCAN+rVV10 levels on a fine mesh in VASP (40 atoms): 849 s on 32 vCPUs (AMD EPYC).", "PBEsol relaxation under constant forces in VASP (40 atoms): 509 s on 32 vCPUs (AMD EPYC).", "PBEsol levels on a fine mesh in VASP, 2 runs (40 atoms): 670 to 701 s each on 32 vCPUs (AMD EPYC).", "LDA permittivity and Born charges by perturbation theory in VASP (40 atoms): 1,508 s on 32 vCPUs (AMD EPYC).", "LDA relaxation under constant forces in VASP (40 atoms): 366 s on 32 vCPUs (Intel Xeon).", "LDA levels on a fine mesh in VASP (40 atoms): 478 s on 32 vCPUs (AMD EPYC).", "HSE06 single point in VASP (40 atoms): 762 s on 32 vCPUs (Intel Xeon).", "dielectric-dependent hybrid single point in VASP (40 atoms): 696 s on 32 vCPUs (Intel Xeon)."]}